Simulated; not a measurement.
{"formula": "La6Sc2Mg", "space_group": "C2/m", "property": "relaxed structure and formation energy", "method": {"name": "r²SCAN", "program": "dft", "known_error": "On alloys and other crystals with few anions or none in our tests, it missed measured formation enthalpies by 0.05 eV per atom and volumes by 1.5% on average. Its competing phases and elements may have used any of our builds. Put on one zero, their energies agreed within 0.13 meV per atom in nine of ten, but about one magnetic run in fifty ended in another state."}, "notes": ["The hull is built from a list of measured and predicted phases of these elements, in the same method. Most of those were relaxed by a learned potential and then loosely by DFT, which in a few left the potential's cell as it was.", "In our tests the cohesive energies of 22 transition metals missed by 0.4 eV per atom on average, and a compound carries its elements' errors in proportion.", "The states at the Fermi level are averaged over about 0.1 eV.", "A label such as La1 counts that element's sites, in the structure's order.", "The formation energy is relative to double hcp La, hcp Sc (ferromagnetic in r²SCAN, unlike the real metal; the moments lower that metal by about 40 meV per Sc atom) and hcp Mg.", "Our list of phases has no other structure of this formula, so none was compared."], "caution": "Some of these results are doubtful; see the notes after them.", "values": {"formation_energy_eV_per_atom": 0.027, "energy_above_hull_meV_per_atom": 63, "cohesive_energy_eV_per_atom": 3.68, "band_gap_eV": 0.0, "states_at_fermi_level_per_eV_per_atom": 1.27, "unenhanced_sommerfeld_coefficient_mJ_per_K2_per_mol_of_atoms": 3.0, "density_g_per_cm3": 5.34, "volume_Å3_per_atom": 32.76, "magnetic_order": "antiferromagnetic", "kind_of_order_is_decided_in_this_method": true, "net_moment_μB_per_formula_unit": 0.0, "dimensions_of_bonding": 3, "is_polar": false, "nearest_neighbours_Å": {"La–Sc": 3.47, "La–La": 3.48, "La–Mg": 3.56}, "neighbours": {"La1": "6 La (1 at 3.48, 3 at 3.59 and 2 at 3.65 Å), 5 Sc (2 at 3.52, 1 at 3.58 and 2 at 3.60 Å) and 1 Mg at 3.67 Å [cuboctahedron]", "La2": "3 Sc (1 at 3.47 and 2 at 3.55 Å), 7 La at 3.55 to 3.74 Å and 2 Mg at 3.65 Å [cuboctahedron]", "La3": "8 La at 3.54 to 3.74 Å, 3 Mg (1 at 3.56 and 2 at 3.62 Å) and 1 Sc at 3.66 Å [cuboctahedron]", "Sc": "9 La at 3.47 to 3.66 Å and 3 Sc (2 at 3.48 and 1 at 3.67 Å) [cuboctahedron]", "Mg": "12 La at 3.56 to 3.67 Å [cuboctahedron]"}, "energy_above_that_mixture_meV_per_atom": 63}, "structure": {"cell": {"a": 11.442, "b": 5.012, "c": 10.818, "beta": 108.12}, "sites": [["La", "4i", 0.0018, 0, 0.3398], ["La", "4i", 0.3284, 0, 0.7696], ["La", "4i", 0.3276, 0, 0.1107], ["Sc", "4i", 0.3312, 0, 0.4502], ["Mg", "2a", 0, 0, 0]], "relaxed_in": "r²SCAN", "before_relaxation": {"source": "a calculated one from the Alexandria database", "space_group": "C2/m", "cell": {"a": 11.373, "b": 5.021, "c": 10.745, "beta": 108.93}, "sites": [["La", "4i", 0.0048, 0, 0.3389], ["La", "4i", 0.3268, 0, 0.768], ["La", "4i", 0.3317, 0, 0.1121], ["Sc", "4i", 0.3356, 0, 0.4493], ["Mg", "2a", 0, 0, 0]]}}, "notes_on_the_results": {"notes": ["DFT reaches this structure both by itself and after a learned potential has taken the relaxation's first steps. No distortion of lower symmetry was looked for, except any that an order of spins or orbitals brings, so the crystal may be unstable against one.", "DFT often gives a metal weak moments that the real one lacks, so this one's may not be real."]}, "run_times": {"relaxation_and_ground_state": ["The learned potential PET-MAD, first guess at the structure, which DFT may not use (9 atoms): 12 s on 4 vCPUs (Intel Xeon).", "r²SCAN single point, 5 runs (9 atoms): from 15 s (128 k-points, light settings) to 75 s (50 k-points, spin-polarised) on 4 vCPUs (AMD EPYC), summing to 2.8 min.", "r²SCAN single point, 28 runs: from 16 s (9 atoms, 120 k-points, spin-polarised, light settings) to 2.4 min (18 atoms, 160 k-points, spin-polarised) on 16 vCPUs, summing to 19 min.", "r²SCAN relaxation, 7 runs (spin-polarised): from 23 s (9 atoms, 64 k-points, 3 steps) to 5.0 min (9 atoms, 144 k-points, 8 steps) on 16 vCPUs, summing to 13 min.", "r²SCAN single point with band energies (18 atoms, 160 k-points, bands at 140 k-points, spin-polarised): 2.4 min on 16 vCPUs (AMD EPYC).", "Together these used 9.4 vCPU-hours."]}}